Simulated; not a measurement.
{"formula": "K2PaNpS4", "space_group": "P2/m", "property": "magnetic ground state among collinear orders", "method": {"name": "r²SCAN+rVV10", "program": "dft", "known_error": "On compounds of Ce, Yb and the actinides in our tests, it told rightly whether a magnet has a net moment or is an antiferromagnet in 29 of 41, and gave moments to 30 of 43 that have no magnetic order."}, "notes": ["The moments are spins alone, and a site's is that within a sphere whose radius is about 0.4 of its atom's shortest bond.", "The values with spin–orbit coupling rest on a further run, with no atom moved and the spins started along c. All the others leave it out. A small change in an actinide's spin doesn't show that the coupling matters little.", "Few compounds of Pa have been made, so a missing competing phase is likelier than usual.", "A partly filled 5f shell has several states in r²SCAN, and a calculation can end in one that is up to 0.1 eV per atom above the lowest, with another gap and another ranking of the magnetic orders.", "The moments on protactinium and neptunium are the spins alone, without the orbital moment, which opposes the spin and is usually as large or larger. The real moments on protactinium and neptunium, and their order, may be quite different, or they may vanish.", "r²SCAN puts the filled 5f levels of protactinium and neptunium too high and the empty ones too low, which can close a gap.", "r²SCAN+rVV10 can give a metal moments that are too large, or that the real one lacks, and can choose the wrong order."], "caution": "Some of these results are doubtful; see the notes after them.", "structure": {"cell": {"a": 7.064, "b": 4.052, "c": 7.711, "beta": 107.48}, "sites": [["K", "1a", 0, 0, 0], ["K", "1e", 0.5, 0.5, 0], ["Pa", "1f", 0, 0.5, 0.5], ["Np", "1g", 0.5, 0, 0.5], ["S", "2m", 0.2328, 0, 0.71], ["S", "2n", 0.2556, 0.5, 0.2881]], "relaxed_in": "r²SCAN+rVV10", "starting_structure": "a calculated one from the Alexandria database"}, "values": {"magnetic_order": "antiferromagnetic", "kind_of_order_is_decided_in_this_method": false, "net_moment_μB_per_formula_unit": 0.0, "site_moments_μB": {"Pa": [1.18, -1.18], "Np": [3.73, -3.73]}, "with_spin_orbit": {"sizes_of_spin_moments_μB": {"Pa": 1.06, "Np": 3.58}}, "without_it_on_the_same_k_points": {"sizes_of_spin_moments_μB": {"Pa": 1.18, "Np": 3.73}}, "list_of_orders": [{"order": "parallel spins with another filling of the orbitals", "energy_meV_per_magnetic_atom": -93}, {"order": "the ground state's order (spins opposed in none of the Pa–Pa pairs at 4.03 Å, none of the Np–Pa pairs at 4.06 Å and half of the Pa–Pa pairs at 7.71 Å)", "energy_meV_per_magnetic_atom": -3.9}, {"order": "spins opposed in none of the Pa–Pa pairs at 4.03 Å, none of the Np–Pa pairs at 4.06 Å and all of the Pa–Pa pairs at 7.71 Å", "energy_meV_per_magnetic_atom": -2.4}, {"order": "parallel spins", "energy_meV_per_magnetic_atom": 0}, {"order": "spins opposed in all of the Pa–Pa pairs at 4.03 Å, half of the Np–Pa pairs at 4.06 Å and none of the Pa–Pa pairs at 7.71 Å", "energy_meV_per_magnetic_atom": 73}]}, "ground_state": {"method": "r²SCAN+rVV10", "program": "dft", "energy_above_hull_meV_per_atom": 33}, "notes_on_the_results": {"notes": ["By their coarse meshes of k-points, the list's energies can be several meV off.", "The magnetic order is undecided, since the lowest states are too close to rank with confidence. One of them has a net moment of 6.0 μB per formula unit, and the values are for another. Spins are parallel out to 7.06 Å, and opposed in half of the Np–Np pairs at 7.71 Å and in half of the Pa–Pa pairs at 7.71 Å. The spins form (001) layers 7.4 Å apart, two up and two down.", "This is the lowest state found from 12 collinear starts. The list's distances and energies, per Pa or Np atom, are from rougher runs with fewer k-points, on the structure relaxed from parallel spins. With the two compared states relaxed and with the full k-points, this state lies 1.6 meV per Pa or Np atom below the state that is the list's zero. The list leaves out further states, from +25 up.", "Spin–orbit coupling takes the ground state's density of states at the Fermi level from 0.22 to 0.37 per eV per atom."]}}